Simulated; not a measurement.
{"formula": "Fe2PdI8", "space_group": "C2/m", "property": "refractive index and optical absorption", "method": {"name": "r²SCAN+U+rVV10 by independent particles, moved to HSE06's gap, without excitons, local fields, phonons or spin–orbit coupling", "program": "dft", "known_error": "We have no test on magnets, and in our tests on 54 other crystals with direct gaps over 1.2 eV, it missed the refractive index measured below the gap by 3% on average."}, "notes": ["In a magnet one shift for all transitions is crude, and those within an ion's own shell, which colour many such crystals, are missing. If p, d or f levels of I form a band edge, spin–orbit coupling mixes them, which can brighten a weak or forbidden transition, though not one that parity forbids, and can shrink the spread between polarisations.", "Spin–orbit coupling, which is left out, narrows the band gap by an estimated 0.09 eV, and may move the onsets by as much.", "The onsets share the error of HSE06's gap. In our tests on 44 magnetic insulators of 3d metals, HSE06 missed the measured gap, mostly an edge of absorption, by 0.7 eV on average, and was usually too wide.", "The remaining notes are on the crystal's structure and ground state.", "In our tests on five chlorides and bromides, the gap in r²SCAN with a U was up to 1.5 eV too narrow.", "r²SCAN+U+rVV10 can choose the wrong magnetic order, or give one to a crystal that really has none."], "caution": "Some of these results are doubtful; see the notes after them.", "values": {"refractive_index_at_long_wavelengths": 2.45, "electronic_permittivity": 5.98, "refractive_index_at_589_nm": 3.3, "refractive_index_at_589_nm_by_polarisation": {"at 22° from c": 3.08, "along b": 3.12, "at 27° from a": 3.68}, "birefringence_at_long_wavelengths": 0.271, "birefringence_at_589_nm": 0.595, "abbe_number": null, "onset_of_direct_absorption_at_1_per_μm_eV": 1.91, "onset_above_band_gap_eV": 0.07, "onset_of_direct_absorption_at_10_per_μm_eV": 2.18, "direct_absorption_at_589_nm_per_μm": 5.8, "efficiency_of_an_ideal_solar_cell_0.5_μm_thick_by_direct_absorption_percent": 24.3}, "structure": {"cell": {"a": 13.579, "b": 8.347, "c": 7.487, "beta": 94.78}, "sites": [["Fe", "4i", 0.203, 0, 0.3388], ["Pd", "2a", 0, 0, 0], ["I", "4i", 0.1559, 0, 0.657], ["I", "4i", 0.3854, 0, 0.3195], ["I", "8j", 0.1155, 0.2291, 0.1472]], "relaxed_in": "r²SCAN+U+rVV10 (U = 2.5 eV on Fe)", "starting_structure": "a calculated one, made by putting other elements into a structure from the Materials Project or the Crystallography Open Database and relaxing it with the learned potential PET-OMat"}, "ground_state": {"method": "r²SCAN+U+rVV10", "program": "dft", "energy_above_hull_meV_per_atom": 95, "magnetic_order": "antiferromagnetic"}, "notes_on_the_results": {"notes": ["Every transition is moved up by 0.68 eV, which makes the least direct gap 1.84 eV, as in HSE06. That is also its band gap.", "The transition across r²SCAN+U+rVV10's least direct gap is weak: its Kane energy 2|p|²/m is 0.04 eV, as a mean over polarisations. That is summed over the 2 transitions within about 0.03 eV of the lowest. The first transition at that point whose mean Kane energy is 1 eV or more lies 1.01 eV higher.", "Some polarisation reaches 1 per μm at 1.86 eV, and at 1.94 eV all of them do, a spread of 0.08 eV.", "Up to 9 eV, the mean ε₂, smoothed, has a peak of 8.4 at 2.6 eV.", "Light of 589 nm lies above the direct gap, so the index there is the real part of a complex one, which we haven't tested and which can change fast with the wavelength. The mean index rises by 0.0318 from 656 to 486 nm, for an Abbe number of 72.8, which doesn't count, since the crystal absorbs at or near those wavelengths.", "Sunlight (AM1.5G) offers 18.6 mA/cm² above the band gap of 1.84 eV, of which a film 500 nm thick on a mirror, with no reflection at its front, absorbs 17.2. With only the radiative loss of a perfect absorber with that gap, a film's efficiency would be 24.3%.", "The remaining notes are on the crystal's structure and ground state.", "The crystal's relaxation moved far from the starting structure."]}, "run_times": {"this_property": ["HSE06 single point with band energies (22 atoms, 12 k-points, bands at 2 k-points, spin-polarised): 19 min on 32 vCPUs (AMD EPYC).", "r²SCAN+U+rVV10 single point with independent-particle optics, 2 runs (22 atoms, 48 k-points, spin-polarised): 2.9 min (1 k-point for the optics, 68 empty bands) and 3.9 h (172 empty bands) on 16 vCPUs.", "Together these used 74 vCPU-hours."]}}